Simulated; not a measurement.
{"formula": "C13H10F2N2O3", "space_group": "P-1", "property": "electric field gradients and quadrupole couplings", "method": {"name": "r²SCAN+rVV10", "program": "dft", "known_error": "In our tests on 74 crystals, 83 quadrupole couplings of various elements lay typically 10% from the measured ones, and within 25% four times in five, though small ones can be far off."}, "notes": ["The gradients are for atoms at rest. Vzz is the tensor's principal value of largest size. A coupling is the size of eQVzz/h, for the isotope's tabulated quadrupole moment Q (Stone, IAEA, INDC(NDS)-0833, 2021). A site's number counts its element's sites in the structure's order.", "Our tests had no ²H, and no ¹⁴N in a molecule. Where water or a CH₃, NH₃ or NH₄ group turns, a measured coupling is an average, and can be far smaller.", "The remaining notes are on the crystal's structure and ground state.", "In a crystal of molecules, the gap in r²SCAN+rVV10 was typically 35 to 45% narrower than by G₀W₀ in our tests."], "structure": {"cell": {"a": 6.939, "b": 7.557, "c": 12.494, "alpha": 73.51, "beta": 83.92, "gamma": 68.05}, "sites": [["C", "2i", 0.0398, 0.2408, 0.118], ["C", "2i", 0.0854, 0.0503, 0.2078], ["C", "2i", 0.1132, 0.88, 0.1759], ["C", "2i", 0.1094, 0.0348, 0.3198], ["C", "2i", 0.1673, 0.7009, 0.2564], ["C", "2i", 0.1639, 0.8493, 0.3948], ["C", "2i", 0.2879, 0.3533, 0.6083], ["C", "2i", 0.3486, 0.1498, 0.6855], ["C", "2i", 0.3608, 0.986, 0.6502], ["C", "2i", 0.3947, 0.1091, 0.7981], ["C", "2i", 0.416, 0.7959, 0.7194], ["C", "2i", 0.4487, 0.9222, 0.871], ["C", "2i", 0.46, 0.7655, 0.8305], ["H", "2i", 0.0593, 0.4607, 0.912], ["H", "2i", 0.0827, 0.5824, 0.7727], ["H", "2i", 0.0928, 0.888, 0.0897], ["H", "2i", 0.0906, 0.162, 0.3494], ["H", "2i", 0.1905, 0.5641, 0.2358], ["H", "2i", 0.1874, 0.8267, 0.4826], ["H", "2i", 0.2756, 0.4981, 0.4485], ["H", "2i", 0.4169, 0.6777, 0.6862], ["H", "2i", 0.4982, 0.3822, 0.1136], ["H", "2i", 0.4845, 0.9002, 0.957], ["O", "2i", 0.0755, 0.2346, 0.0194], ["O", "2i", 0.1944, 0.5031, 0.6401], ["O", "2i", 0.3435, 0.3541, 0.5054], ["N", "2i", 0.0327, 0.5912, 0.8511], ["N", "2i", 0.1938, 0.6863, 0.3634], ["F", "2i", 0.3065, 0.0141, 0.5455], ["F", "2i", 0.3938, 0.2574, 0.8373]], "relaxed_in": "r²SCAN+rVV10", "starting_structure": "a measured one from the Crystallography Open Database"}, "values": {"sites": {"C1": {"Vzz_1e21_V_per_m2": 3.55, "asymmetry": 0.23}, "C2": {"Vzz_1e21_V_per_m2": 3.33, "asymmetry": 0.33}, "C3": {"Vzz_1e21_V_per_m2": 3.37, "asymmetry": 0.15}, "C4": {"Vzz_1e21_V_per_m2": 3.0, "asymmetry": 0.06}, "C5": {"Vzz_1e21_V_per_m2": 2.99, "asymmetry": 0.78}, "C6": {"Vzz_1e21_V_per_m2": 3.23, "asymmetry": 0.78}, "C7": {"Vzz_1e21_V_per_m2": 3.31, "asymmetry": 0.49}, "C8": {"Vzz_1e21_V_per_m2": 0.85, "asymmetry": 0.59}, "C9": {"Vzz_1e21_V_per_m2": -4.24, "asymmetry": 0.68}, "C10": {"Vzz_1e21_V_per_m2": -4.27, "asymmetry": 0.76}, "C11": {"Vzz_1e21_V_per_m2": 2.08, "asymmetry": 0.28}, "C12": {"Vzz_1e21_V_per_m2": 2.03, "asymmetry": 0.28}, "C13": {"Vzz_1e21_V_per_m2": 3.19, "asymmetry": 0.08}, "H1": {"Vzz_1e21_V_per_m2": 2.84, "asymmetry": 0.19, "isotope": "2H", "quadrupole_coupling_size_MHz": 0.196, "highest_NQR_line_MHz": 0.156}, "H2": {"Vzz_1e21_V_per_m2": 3.24, "asymmetry": 0.16, "isotope": "2H", "quadrupole_coupling_size_MHz": 0.224, "highest_NQR_line_MHz": 0.177}, "H3": {"Vzz_1e21_V_per_m2": 2.8, "asymmetry": 0.05, "isotope": "2H", "quadrupole_coupling_size_MHz": 0.193, "highest_NQR_line_MHz": 0.148}, "H4": {"Vzz_1e21_V_per_m2": 2.81, "asymmetry": 0.07, "isotope": "2H", "quadrupole_coupling_size_MHz": 0.194, "highest_NQR_line_MHz": 0.149}, "H5": {"Vzz_1e21_V_per_m2": 2.79, "asymmetry": 0.07, "isotope": "2H", "quadrupole_coupling_size_MHz": 0.193, "highest_NQR_line_MHz": 0.148}, "H6": {"Vzz_1e21_V_per_m2": 2.8, "asymmetry": 0.07, "isotope": "2H", "quadrupole_coupling_size_MHz": 0.194, "highest_NQR_line_MHz": 0.149}, "H7": {"Vzz_1e21_V_per_m2": 1.0, "asymmetry": 0.28, "isotope": "2H", "quadrupole_coupling_size_MHz": 0.069, "highest_NQR_line_MHz": 0.057}, "H8": {"Vzz_1e21_V_per_m2": 2.84, "asymmetry": 0.07, "isotope": "2H", "quadrupole_coupling_size_MHz": 0.196, "highest_NQR_line_MHz": 0.15}, "H9": {"Vzz_1e21_V_per_m2": 2.89, "asymmetry": 0.05, "isotope": "2H", "quadrupole_coupling_size_MHz": 0.2, "highest_NQR_line_MHz": 0.153}, "H10": {"Vzz_1e21_V_per_m2": 2.91, "asymmetry": 0.09, "isotope": "2H", "quadrupole_coupling_size_MHz": 0.201, "highest_NQR_line_MHz": 0.155}, "O1": {"Vzz_1e21_V_per_m2": -14.0, "asymmetry": 0.41, "isotope": "17O", "quadrupole_coupling_size_MHz": 8.66, "highest_NQR_line_MHz": 2.52}, "O2": {"Vzz_1e21_V_per_m2": -14.5, "asymmetry": 0.25, "isotope": "17O", "quadrupole_coupling_size_MHz": 8.96, "highest_NQR_line_MHz": 2.65}, "O3": {"Vzz_1e21_V_per_m2": 11.9, "asymmetry": 0.35, "isotope": "17O", "quadrupole_coupling_size_MHz": 7.35, "highest_NQR_line_MHz": 2.15}, "N1": {"Vzz_1e21_V_per_m2": -5.58, "asymmetry": 0.4, "Vzz_axis": "at 89° to the line to its nearest atom, an H", "isotope": "14N", "quadrupole_coupling_size_MHz": 2.76, "highest_NQR_line_MHz": 2.34}, "N2": {"Vzz_1e21_V_per_m2": -7.63, "asymmetry": 0.24, "Vzz_axis": "towards a neighbouring H", "isotope": "14N", "quadrupole_coupling_size_MHz": 3.77, "highest_NQR_line_MHz": 3.06}, "F1": {"Vzz_1e21_V_per_m2": 27.9, "asymmetry": 0.23}, "F2": {"Vzz_1e21_V_per_m2": 27.7, "asymmetry": 0.2}}}, "ground_state": {"method": "r²SCAN+rVV10", "program": "dft", "energy_above_hull_meV_per_atom": 263, "magnetic_order": "none"}, "notes_on_the_results": {"notes": ["By Löwdin's projections, N1's p orbital along the axis of Vzz holds 1.61 electrons, and the two across it 1.31 each on average; N2's p orbital along the axis of Vzz holds 1.52 electrons, and the two across it 1.19 each on average. These counts move charge from anions to cations, so they compare only between sites with like neighbours, and to about 0.03 electron. In our tests such counts followed large changes of a gradient, but not always those of about 10%.", "The remaining notes are on the crystal's structure and ground state.", "Its volume ends 6% smaller than in the measured structure from which it began. The calculation leaves out thermal and zero-point expansion."]}, "run_times": {"this_property": ["r²SCAN+rVV10 single point with electric field gradients (60 atoms, 80 k-points): 25 s on 16 vCPUs (AMD EPYC).", "r²SCAN+rVV10 single point (60 atoms, 80 k-points): 40 s on 16 vCPUs (AMD EPYC).", "Together these used 17 vCPU-minutes."]}}